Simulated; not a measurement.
{"formula": "YAlO3", "space_group": "Pnma", "property": "the electronic and static permittivities, Born charges and optical vibrations at Γ", "method": {"name": "the dielectric response, starting from the crystal as relaxed in BLYP", "program": "our DFT code", "run_in": "BLYP", "as_run": ["Our DFT code calculated the response to a field and the vibrations at Γ by perturbation theory in BLYP, for the relaxed crystal."], "by_quantity": ["birefringence: BLYP, of the electrons alone, at long wavelengths; in size", "refractive index: BLYP, of the electrons alone, at long wavelengths"], "in_general": "Perturbation theory gives the electronic permittivity and, except in most magnets, the Born charges. Where it can't take the ground state's functional, another stands in. Harmonic vibrations give the ions' part. Against measurements, r²SCAN's electronic permittivity was typically 5% off (HSE06's 2%), at worst 31% high or 66% low, and the top frequency 3%. Across 120 crystals, r²SCAN's static permittivity was typically 4% off below 20, and 21% above. Our DFT code gives the electrons' response and force constants. A repeat uses VASP. Our own scripts take slopes where runs give only forces or Berry phases, impose symmetry and sum rules, find the modes, and apply Gonze and Lee's formulas."}, "notes": ["Our DFT code calculated the response to a field and the vibrations at Γ by perturbation theory in BLYP, for the relaxed crystal."], "values": {"electronic_permittivity": 4.02, "static_permittivity": 19.4, "refractive_index": 2.004, "birefringence": 0.034, "lowest_optical_vibration_at_Γ_in_cm⁻¹": 119, "highest_vibration_at_Γ_without_the_longitudinal_shift_in_cm⁻¹": 677, "highest_vibration_at_Γ_with_the_longitudinal_shift_in_cm⁻¹": 701}, "structure": {"cell": {"a": 5.436, "b": 7.497, "c": 5.254}, "sites": [["Y", "4c", 0.0565, 0.25, 0.4869], ["Al", "4a", 0, 0, 0], ["O", "4c", 0.4743, 0.25, 0.589], ["O", "8d", 0.2044, 0.5468, 0.7045]], "relaxed_in": "BLYP", "starting_structure": "a calculated one from the Materials Project"}, "notes_on_the_results": {"notes": ["Electronic permittivity ε∞, with the ions held: 4.02 along a, 3.94 along b and 4.08 along c, with a mean of 4.02. Well below the gap and above the vibrations, the mean gives a refractive index of 2.004, and the birefringence is 0.034.", "Born charges in e, as means over directions: Y +3.85, Al +3.02, O1 −2.30 (principal values −2.57, −2.36 and −1.95), O2 −2.29 (principal values −2.47, −2.30 and −2.09).", "Static permittivity, with the ions free and the cell held: 18.4 along a, 19.5 along b and 20.5 along c, with a mean of 19.4. Of the 15.4 that the ions add to the mean, 3.36 comes from the vibration at 201 cm⁻¹ (kinetic energy 57% O and 35% Y), 3.34 from that at 216 cm⁻¹ (48% O, 41% Y and 11% Al) and 2.54 from that at 239 cm⁻¹ (45% Y, 41% O and 14% Al). The lowest vibration that adds 0.1 or more is at 148 cm⁻¹ (82% Y and 15% Al), and adds 0.13. The polar vibrations' mean frequency, weighted by what each adds and taken over inverse squares, is 248 cm⁻¹.", "Optical vibrations at Γ, without the longitudinal shift, run from 119 to 677 cm⁻¹, and number 57. The lowest one's kinetic energy is 88% Y, and the highest one's 100% O. With the field that a long polar wave brings, the highest frequency in any direction is 701 cm⁻¹, and that vibration's kinetic energy is 62% O and 31% Al."]}, "run_times": {"this_calculation": ["Our DFT code, BLYP DFPT Γ-point phonons, permittivity and Born charges with their ground state (20 atoms, 54 k-points, 54-point k-mesh for the density and further k-points of its own for the field's response): 20 s on 16 vCPUs (Intel Xeon)."]}}